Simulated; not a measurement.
{"formula": "VNiGe", "space_group": "Pnma", "property": "magnetic ground state among collinear orders", "method": {"name": "r²SCAN", "program": "dft", "known_error": "On metals of V to Ni other than oxides and halides in our tests, it told rightly whether a magnet has a net moment or is an antiferromagnet in 82 of 96, made strong magnets' net moments 14% too large on average, and gave moments to 13 of 22 that have no magnetic order. Its competing phases and elements may have used one too. Put on one zero, their energies agreed within 0.13 meV per atom in nine of ten, but about one magnetic run in fifty ended in another state."}, "notes": ["The moments are spins alone, and a site's is that within a sphere whose radius is about 0.4 of its atom's shortest bond.", "r²SCAN can give a metal moments that are too large, or that the real one lacks, and can choose the wrong order.", "r²SCAN's large moments on V made several metals' volumes over 5% too large in our tests."], "caution": "Some of these results are doubtful; see the notes after them.", "values": {"magnetic_order": "antiferromagnetic", "kind_of_order_is_decided_in_this_method": true, "net_moment_μB_per_formula_unit": 0.0, "site_moments_μB": {"V": [1.72, -1.72], "Ni": [0.07, -0.07]}, "list_of_orders": [{"order": "the ground state's order (spins opposed in all of the V–V pairs at 3.11 Å, all at 3.22 Å and none at 3.73 Å)", "energy_meV_per_magnetic_atom": -96}, {"order": "spins opposed in half of the V–V pairs at 3.11 Å, all at 3.22 Å and none at 3.73 Å", "energy_meV_per_magnetic_atom": -58}, {"order": "spins opposed in none of the V–V pairs at 3.11 Å, all at 3.22 Å and none at 3.73 Å", "energy_meV_per_magnetic_atom": -50}, {"order": "spins opposed in all of the V–V pairs at 3.11 Å, half at 3.22 Å and all at 3.73 Å", "energy_meV_per_magnetic_atom": -46}, {"order": "parallel spins (0.9 μB on V)", "energy_meV_per_magnetic_atom": 0}]}, "structure": {"cell": {"a": 5.991, "b": 3.771, "c": 6.994}, "sites": [["V", "4c", 0.0259, 0.25, 0.1859], ["Ni", "4c", 0.1452, 0.25, 0.5587], ["Ge", "4c", 0.2586, 0.25, 0.8778]], "relaxed_in": "r²SCAN", "starting_structure": "a calculated one from the Materials Project"}, "ground_state": {"method": "r²SCAN", "program": "dft", "energy_above_hull_meV_per_atom": 0}, "notes_on_the_results": {"notes": ["By their coarse meshes of k-points, the list's energies can be several meV off.", "Spins are opposed in all of the V–V pairs at 3.13 Å and in all at 3.23 Å. The spins form alternating (101) layers, 1.7 to 2.9 Å apart.", "This is the lowest state found from 15 collinear starts. The list's distances and energies, per V, are from rougher runs with fewer k-points, on the structure relaxed from parallel spins. With the two compared states relaxed and with the full k-points, this state lies 109 meV per V below parallel spins. The list leaves out further states, from −45 up."]}}